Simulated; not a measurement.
{"formula": "MnGaCl5", "space_group": "C2/c", "property": "magnetic ground state among collinear orders", "method": {"name": "r²SCAN+U+rVV10 (U = 1.7 eV on Mn)", "program": "dft", "known_error": "On oxides and halides with a U in our tests, it told rightly whether a magnet has a net moment or is an antiferromagnet in 158 of 184, missed measured ordered moments by 0.3 μB on average, and gave an order to 10 of 11 that really have none. Its competing phases and elements may have used any of our builds. Put on one zero, their energies agreed within 0.13 meV per atom in nine of ten, but about one magnetic run in fifty ended in another state."}, "notes": ["The moments are spins alone, and a site's is that within a sphere whose radius is about 0.4 of its atom's shortest bond.", "In our tests on five chlorides and bromides, the gap in r²SCAN with a U was up to 1.5 eV too narrow."], "caution": "Some of these results are doubtful; see the notes after them.", "structure": {"cell": {"a": 9.655, "b": 9.168, "c": 9.329, "beta": 118.34}, "sites": [["Mn", "4a", 0, 0, 0], ["Ga", "4e", 0, 0.4043, 0.25], ["Cl", "4e", 0, 0.9258, 0.25], ["Cl", "8f", 0.0264, 0.2791, 0.4605], ["Cl", "8f", 0.2009, 0.446, 0.8408]], "relaxed_in": "r²SCAN+U+rVV10 (U = 1.7 eV on Mn)", "starting_structure": "a calculated one from the Alexandria database"}, "values": {"magnetic_order": "antiferromagnetic", "kind_of_order_is_decided_in_this_method": true, "net_moment_μB_per_formula_unit": 0.0, "site_moments_μB": {"Mn": [4.42, -4.42]}, "list_of_orders": [{"order": "spins opposed in all of the Mn–Mn pairs at 4.66 Å, all at 6.66 Å and none at 6.69 Å", "energy_meV_per_magnetic_atom": -13.4}, {"order": "the ground state's order (spins opposed in all of the Mn–Mn pairs at 4.66 Å, none at 6.66 Å and all at 6.69 Å)", "energy_meV_per_magnetic_atom": -13.4}, {"order": "spins opposed in half of the Mn–Mn pairs at 4.66 Å, all at 6.66 Å and half at 6.69 Å", "energy_meV_per_magnetic_atom": -7.3}, {"order": "spins opposed in half of the Mn–Mn pairs at 4.66 Å, none at 6.66 Å and half at 6.69 Å", "energy_meV_per_magnetic_atom": -6.9}, {"order": "parallel spins", "energy_meV_per_magnetic_atom": 0}]}, "ground_state": {"method": "r²SCAN+U+rVV10", "program": "dft", "energy_above_hull_meV_per_atom": 49}, "notes_on_the_results": {"notes": ["By their coarse meshes of k-points, the list's energies can be several meV off.", "Spins are opposed in all of the Mn–Mn pairs at 4.66 Å and in none at 6.66 Å. The spins form alternating (001) layers, 4.1 Å apart. The pairs that Cl bridges at over 140° are Mn–Cl–Mn at 4.66 Å (147°), all opposed.", "This is the lowest state found from 11 collinear starts. The list's distances and energies, per Mn, are from rougher runs with fewer k-points, on the structure relaxed from parallel spins. With the full k-points, and relaxed only where that promised a gain, this state lies 13.4 meV per Mn below parallel spins. Relaxing this order promised next to no gain, so its structure is the one to which the parallel start relaxed. The list leaves out further states, from −1.0 up."]}}